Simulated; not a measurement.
{"material": "amorphous Y₂O₃ on AlGaAs₂", "family": "amorphous insulators on silicon, germanium and other cubic channels", "design": {"channel": "AlGaAs2", "host": "Y", "guest": null, "share": 0.1, "nitrogen": 0}, "what": "one periodic stack of amorphous Y₂O₃ and AlGaAs₂(001), with two interfaces", "formula": "Al24Ga24Y50As40O87", "method": "A stack is periodic, with two abrupt interfaces on AlGaAs₂(001), and has no native oxide, interlayer, hydrogen or fixed charge. Both of the channel's faces end in Al and Ga. The insulator has just enough extra anions to take the electrons of the faces' cut bonds. The channel is an unstrained, ordered cell of eight atoms, and not a random alloy. The insulator was melted and quenched between the faces by the learned potential PET-MAD, with every mass set to 25 u, under restraints that keep the channel whole, its back bonds free of anions, the anions apart and the film unpolarised. Then r²SCAN relaxed it for up to about eight steps at one k-point, with the channel's inner planes held, and lined up the two sides by the potentials at their atoms. The insulator's edges are medians over 6 cells of the glass alone, which PET-MAD quenched and r²SCAN relaxed. They are from PBE0 with 1/ε∞ of exact exchange, in one snapshot of PET-MAD's zero-point and 300 K vibrations. The channel's edges are HSE06's at r²SCAN's lattice, with the valence edge raised as spin–orbit coupling raises r²SCAN's. The code is our DFT code, but for the channel's lattice and spin–orbit shift and the glass's ε∞, which are VASP's.", "check_against_measurements": {"summary": "This method failed its check, against internal photoemission from one group on 12 channels and photoemission from seven groups on silicon. Between channels, a change in the insulator's conduction edge over the channel's valence edge was 0.68 eV off (root mean square), where 0.5 was allowed and predicting no change gives 0.70. A change of insulator was 0.69 eV off for electrons, against 0.64, and 0.87 for holes, against 0.92. Without silica, both were about twice as far off as predicting no change. Against internal photoemission, the conduction edges of insulators other than silica lay 0.5 eV too low on silicon, on average, and 0.5 eV too high on germanium. Barriers for holes were 0.7 eV too high on average, and Al₂O₃'s and HfO₂'s on silicon 0.9 to 2.3 eV too high. Nine of the alloy channels weren't compared, SiGe among them. The channel's gap, which the barrier for electrons subtracts, is unchecked, as are the density, the permittivity and the bonds.", "properties": {}}, "caveats": ["The potential feels no long-range field, and it sets where the ions near the interface end up, and so the interface's dipole. Melting eight pairs again in r²SCAN moved their mean barriers by up to 0.7 eV, and the standard errors leave that out.", "A stack has a gap if r²SCAN gives it over 0.3 eV at its one k-point. The others are averaged in, and the mean is unsound if they are the majority.", "By our own rule, a cell is partly crystallised if its cations' strongest Bragg peak is over half a perfect crystal's. Glassy ones have 0.15 to 0.4 of it, and some lie between.", "The hybrid's gaps of these glasses can miss those of real films by about 2 eV either way. Silica's is 9.9 eV against a measured 8.9 (Afanas'ev and Stesmans, 2000)."], "this_stack": {"electron_barrier_ev": 0.8, "hole_barrier_ev": 2.929, "r2scan_gap_at_one_k_point_ev": 1.776}, "mean_of_all_stacks": {"electron_barrier_ev": 1.066, "hole_barrier_ev": 2.662, "percent_with_a_gap": 100.0}, "partly_crystallised": false, "strongest_bragg_peak_of_the_cations": 0.329, "mean_atom_of_the_channel_faces": {"bonds_to_insulator_anions": 2.062, "bonds_to_insulator_cations": 0.125, "bonds_along_the_face": 0.0, "share_with_under_four_bonds": 0.062}, "largest_force_left_ev_angstrom": 0.073, "quench_ps": 13.8, "structure_from_learned_potential": {"lattice_angstrom": [[11.347, 0.0, 0.0], [0.0, 11.347, 0.0], [0.0, 0.0, 31.624]], "sites_fractional": [["Al", 0.0022, 0.9738, 0.4432], ["Ga", 0.2539, 0.2851, 0.4485], ["Al", 0.0213, 0.5208, 0.4484], ["Ga", 0.2389, 0.71, 0.4528], ["Al", 0.4919, 0.073, 0.4723], ["Ga", 0.7306, 0.2461, 0.4515], ["Al", 0.4831, 0.4692, 0.4562], ["Ga", 0.7602, 0.7856, 0.4448], ["As", 0.1222, 0.3869, 0.4007], ["As", 0.3694, 0.1327, 0.4086], ["As", 0.1409, 0.8604, 0.4035], ["As", 0.3894, 0.6208, 0.4077], ["As", 0.6208, 0.3758, 0.4052], ["As", 0.8838, 0.1326, 0.4084], ["As", 0.6151, 0.8961, 0.4055], ["As", 0.8725, 0.6288, 0.4069], ["Al", 0.0004, 0.2521, 0.3592], ["Ga", 0.2566, 0.003, 0.3601], ["Al", 1.0, 0.7482, 0.3592], ["Ga", 0.2563, 0.5055, 0.3586], ["Al", 0.4968, 0.2478, 0.3602], ["Ga", 0.7521, 0.0016, 0.3607], ["Al", 0.5086, 0.7577, 0.3607], ["Ga", 0.7503, 0.5011, 0.3604], ["As", 0.1246, 0.125, 0.314], ["As", 0.3754, 0.375, 0.314], ["As", 0.1246, 0.625, 0.314], ["As", 0.3754, 0.875, 0.314], ["As", 0.6246, 0.125, 0.314], ["As", 0.8754, 0.375, 0.314], ["As", 0.6246, 0.625, 0.314], ["As", 0.8754, 0.875, 0.314], ["Al", 0.0, 0.0, 0.2691], ["Ga", 0.25, 0.25, 0.2691], ["Al", 0.0, 0.5, 0.2691], ["Ga", 0.25, 0.75, 0.2691], ["Al", 0.5, 0.0, 0.2691], ["Ga", 0.75, 0.25, 0.2691], ["Al", 0.5, 0.5, 0.2691], ["Ga", 0.75, 0.75, 0.2691], ["As", 0.1246, 0.375, 0.2243], ["As", 0.3754, 0.125, 0.2243], ["As", 0.1246, 0.875, 0.2243], ["As", 0.3754, 0.625, 0.2243], ["As", 0.6246, 0.375, 0.2243], ["As", 0.8754, 0.125, 0.2243], ["As", 0.6246, 0.875, 0.2243], ["As", 0.8754, 0.625, 0.2243], ["Al", 0.0, 0.25, 0.1794], ["Ga", 0.25, 0.0, 0.1794], ["Al", 0.0, 0.75, 0.1794], ["Ga", 0.25, 0.5, 0.1794], ["Al", 0.5, 0.25, 0.1794], ["Ga", 0.75, 0.0, 0.1794], ["Al", 0.5, 0.75, 0.1794], ["Ga", 0.75, 0.5, 0.1794], ["As", 0.1246, 0.125, 0.1346], ["As", 0.3754, 0.375, 0.1346], ["As", 0.1246, 0.625, 0.1346], ["As", 0.3754, 0.875, 0.1346], ["As", 0.6246, 0.125, 0.1346], ["As", 0.8754, 0.375, 0.1346], ["As", 0.6246, 0.625, 0.1346], ["As", 0.8754, 0.875, 0.1346], ["Al", 0.9962, 0.0027, 0.0897], ["Ga", 0.2541, 0.2487, 0.0896], ["Al", 0.9975, 0.4986, 0.0904], ["Ga", 0.2499, 0.7532, 0.0848], ["Al", 0.4996, 0.9979, 0.0886], ["Ga", 0.7552, 0.2504, 0.0913], ["Al", 0.4892, 0.5103, 0.088], ["Ga", 0.753, 0.7477, 0.0881], ["As", 0.1247, 0.3761, 0.0475], ["As", 0.3751, 0.1214, 0.0433], ["As", 0.1105, 0.8797, 0.042], ["As", 0.3799, 0.637, 0.0325], ["As", 0.6194, 0.3741, 0.0516], ["As", 0.8854, 0.1378, 0.044], ["As", 0.6327, 0.8802, 0.0415], ["As", 0.8707, 0.6121, 0.0425], ["Al", 0.0374, 0.2388, 0.9961], ["Ga", 0.2314, 0.0139, 0.9984], ["Al", 0.9981, 0.7329, 0.9975], ["Ga", 0.2109, 0.5184, 0.999], ["Al", 0.5218, 0.2405, 0.0042], ["Ga", 0.738, 0.0363, 0.002], ["Al", 0.5582, 0.7545, 0.9844], ["Ga", 0.718, 0.4993, 0.0015], ["Y", 0.9414, 0.9454, 0.9151], ["Y", 0.579, 0.3054, 0.6436], ["O", 0.101, 0.8418, 0.9021], ["O", 0.7428, 0.8891, 0.7546], ["O", 0.1742, 0.6, 0.8092], ["Y", 0.5036, 0.7468, 0.8735], ["Y", 0.3722, 0.2132, 0.7269], ["Y", 0.9302, 0.7192, 0.6061], ["O", 0.7565, 0.7538, 0.6365], ["Y", 0.27, 0.5146, 0.8626], ["Y", 0.9824, 0.2183, 0.8396], ["O", 0.0863, 0.8772, 0.8099], ["Y", 0.6413, 0.8602, 0.5973], ["Y", 0.7825, 0.5453, 0.5187], ["O", 0.0282, 0.7771, 0.6742], ["O", 0.7208, 0.5114, 0.5835], ["O", 0.3949, 0.3741, 0.8823], ["O", 0.1294, 0.6056, 0.4735], ["O", 0.9494, 0.2506, 0.6666], ["Y", 0.0306, 0.7102, 0.8545], ["O", 0.1261, 0.6662, 0.5949], ["O", 0.9852, 0.9744, 0.7333], ["Y", 0.4236, 0.9269, 0.8015], ["Y", 0.9051, 0.9467, 0.5257], ["Y", 0.2738, 0.9678, 0.5039], ["O", 0.2949, 0.6649, 0.6618], ["O", 0.306, 0.4906, 0.5583], ["O", 0.9034, 0.7837, 0.9582], ["Y", 0.243, 0.745, 0.9322], ["O", 0.7074, 0.7383, 0.4993], ["Y", 0.2971, 0.2698, 0.9373], ["Y", 0.3893, 0.5095, 0.6851], ["O", 0.1235, 0.37, 0.8558], ["Y", 0.6626, 0.1971, 0.5471], ["Y", 0.676, 0.5931, 0.6592], ["O", 0.8564, 0.9039, 0.5884], ["O", 0.2819, 0.0668, 0.8177], ["O", 0.8948, 0.5786, 0.8829], ["O", 0.6228, 0.3217, 0.8171], ["Y", 0.0194, 0.4431, 0.9107], ["O", 0.1381, 0.6062, 0.8959], ["Y", 0.6237, 0.721, 0.759], ["O", 0.8573, 0.8281, 0.868], ["O", 0.7252, 0.4138, 0.6825], ["O", 0.3773, 0.3708, 0.4739], ["O", 0.3074, 0.9339, 0.5659], ["Y", 0.1186, 0.5762, 0.6619], ["Y", 0.645, 0.3658, 0.7492], ["O", 0.7673, 0.6755, 0.713], ["O", 0.553, 0.543, 0.4985], ["Y", 0.137, 0.9426, 0.6736], ["O", 0.7061, 0.5367, 0.7781], ["Y", 0.7766, 0.2403, 0.9323], ["O", 0.3699, 0.1283, 0.8966], ["Y", 0.4003, 0.2335, 0.8321], ["O", 0.645, 0.1696, 0.8871], ["Y", 0.8869, 0.9018, 0.8], ["O", 0.287, 0.9344, 0.9521], ["O", 0.3002, 0.8998, 0.6435], ["Y", 0.9007, 0.1557, 0.7265], ["O", 0.5129, 0.4908, 0.6357], ["O", 0.3399, 0.8445, 0.87], ["O", 0.6355, 0.6243, 0.9724], ["O", 0.9283, 0.5562, 0.6484], ["O", 0.5097, 0.8921, 0.7412], ["Y", 0.1462, 0.2353, 0.6457], ["O", 0.8661, 0.1226, 0.5455], ["O", 0.7928, 0.024, 0.6774], ["O", 0.5203, 0.6491, 0.7051], ["O", 0.0531, 0.2092, 0.7731], ["Y", 0.2225, 0.9936, 0.8816], ["O", 0.5749, 0.8307, 0.9356], ["O", 0.9646, 0.455, 0.494], ["O", 0.1984, 0.4291, 0.9486], ["Y", 0.5386, 0.0342, 0.9136], ["O", 0.6303, 0.1377, 0.4789], ["Y", 0.5066, 0.7488, 0.4983], ["O", 0.0814, 0.552, 0.7306], ["Y", 0.501, 0.5113, 0.5671], ["O", 0.3922, 0.6182, 0.9086], ["Y", 0.1205, 0.4083, 0.7803], ["O", 0.4902, 0.738, 0.8075], ["Y", 0.8847, 0.5547, 0.7432], ["Y", 0.4106, 0.0434, 0.6119], ["Y", 0.1059, 0.5383, 0.542], ["Y", 0.6162, 0.0278, 0.71], ["O", 0.4528, 0.3313, 0.9674], ["Y", 0.3265, 0.2899, 0.5429], ["Y", 0.5272, 0.475, 0.9238], ["O", 0.5427, 0.9047, 0.653], ["O", 0.9205, 0.4166, 0.792], ["Y", 0.764, 0.4621, 0.84], ["O", 0.8642, 0.3264, 0.8775], ["O", 0.2921, 0.1975, 0.6029], ["O", 0.717, 0.1843, 0.7437], ["O", 0.0679, 0.0023, 0.4935], ["O", 0.3895, 0.13, 0.5099], ["O", 0.5619, 0.9679, 0.8482], ["O", 0.4995, 0.7257, 0.5697], ["Y", 0.1261, 0.7302, 0.7605], ["O", 0.6392, 0.5881, 0.8797], ["O", 0.7395, 0.241, 0.6113], ["Y", 0.8732, 0.09, 0.6189], ["O", 0.4875, 0.1261, 0.7757], ["O", 0.487, 0.3606, 0.7118], ["O", 0.2972, 0.7619, 0.5048], ["O", 0.1663, 0.2668, 0.4992], ["O", 0.8536, 0.0886, 0.8138], ["O", 0.6149, 0.138, 0.9791], ["Y", 0.8648, 0.3898, 0.6246], ["Y", 0.405, 0.8119, 0.6919], ["O", 0.1213, 0.6507, 0.9813], ["O", 0.0585, 0.0601, 0.6289], ["Y", 0.8504, 0.8428, 0.6968], ["O", 0.4623, 0.9255, 0.4834], ["O", 0.1559, 0.153, 0.9757], ["O", 0.7053, 0.4129, 0.9512], ["O", 0.2221, 0.4062, 0.6724], ["O", 0.9289, 0.6442, 0.5447], ["O", 0.0191, 0.3636, 0.5776], ["O", 0.3041, 0.3273, 0.7826], ["O", 0.8801, 0.89, 0.4609], ["O", 0.5892, 0.0359, 0.5773], ["O", 0.2467, 0.874, 0.7366], ["Y", 0.6668, 0.1302, 0.8182], ["Y", 0.1491, 0.0343, 0.7692], ["O", 0.046, 0.0846, 0.883], ["Y", 0.9761, 0.2711, 0.5178], ["O", 0.8067, 0.0431, 0.9488], ["Y", 0.2997, 0.7572, 0.5896], ["O", 0.9561, 0.3079, 0.9574], ["O", 0.9395, 0.7102, 0.7811], ["O", 0.4923, 0.1462, 0.6726], ["Y", 0.7747, 0.6946, 0.9156], ["O", 0.7736, 0.3225, 0.5026], ["O", 0.5184, 0.3139, 0.5716], ["O", 0.2102, 0.1213, 0.7031]]}, "structure_after_r2scan": {"lattice_angstrom": [[11.347, 0.0, 0.0], [0.0, 11.347, 0.0], [0.0, 0.0, 31.624]], "sites_fractional": [["Al", 0.0007, 0.972, 0.4431], ["Ga", 0.2526, 0.285, 0.4495], ["Al", 0.018, 0.5202, 0.4477], ["Ga", 0.2362, 0.7086, 0.4528], ["Al", 0.4886, 0.0717, 0.4728], ["Ga", 0.7282, 0.2441, 0.452], ["Al", 0.4819, 0.4677, 0.4561], ["Ga", 0.7586, 0.7832, 0.4452], ["As", 0.1217, 0.3857, 0.401], ["As", 0.3672, 0.1334, 0.409], ["As", 0.1405, 0.8594, 0.4035], ["As", 0.3877, 0.6194, 0.4078], ["As", 0.6206, 0.3745, 0.4053], ["As", 0.8819, 0.1318, 0.4088], ["As", 0.6144, 0.8937, 0.4055], ["As", 0.8699, 0.6279, 0.4064], ["Al", 0.0001, 0.2515, 0.3594], ["Ga", 0.2561, 0.0022, 0.3605], ["Al", 0.9988, 0.7477, 0.3594], ["Ga", 0.2553, 0.5044, 0.3588], ["Al", 0.496, 0.2474, 0.3605], ["Ga", 0.7506, 0.0002, 0.361], ["Al", 0.5075, 0.7562, 0.3609], ["Ga", 0.749, 0.4998, 0.36], ["As", 0.1246, 0.125, 0.314], ["As", 0.3754, 0.375, 0.314], ["As", 0.1246, 0.625, 0.314], ["As", 0.3754, 0.875, 0.314], ["As", 0.6246, 0.125, 0.314], ["As", 0.8754, 0.375, 0.314], ["As", 0.6246, 0.625, 0.314], ["As", 0.8754, 0.875, 0.314], ["Al", 0.0, 0.0, 0.2691], ["Ga", 0.25, 0.25, 0.2691], ["Al", 0.0, 0.5, 0.2691], ["Ga", 0.25, 0.75, 0.2691], ["Al", 0.5, 0.0, 0.2691], ["Ga", 0.75, 0.25, 0.2691], ["Al", 0.5, 0.5, 0.2691], ["Ga", 0.75, 0.75, 0.2691], ["As", 0.1246, 0.375, 0.2243], ["As", 0.3754, 0.125, 0.2243], ["As", 0.1246, 0.875, 0.2243], ["As", 0.3754, 0.625, 0.2243], ["As", 0.6246, 0.375, 0.2243], ["As", 0.8754, 0.125, 0.2243], ["As", 0.6246, 0.875, 0.2243], ["As", 0.8754, 0.625, 0.2243], ["Al", 0.0, 0.25, 0.1794], ["Ga", 0.25, 0.0, 0.1794], ["Al", 0.0, 0.75, 0.1794], ["Ga", 0.25, 0.5, 0.1794], ["Al", 0.5, 0.25, 0.1794], ["Ga", 0.75, 0.0, 0.1794], ["Al", 0.5, 0.75, 0.1794], ["Ga", 0.75, 0.5, 0.1794], ["As", 0.1246, 0.125, 0.1346], ["As", 0.3754, 0.375, 0.1346], ["As", 0.1246, 0.625, 0.1346], ["As", 0.3754, 0.875, 0.1346], ["As", 0.6246, 0.125, 0.1346], ["As", 0.8754, 0.375, 0.1346], ["As", 0.6246, 0.625, 0.1346], ["As", 0.8754, 0.875, 0.1346], ["Al", 0.9961, 0.0023, 0.0894], ["Ga", 0.2531, 0.249, 0.0898], ["Al", 0.9974, 0.4982, 0.0899], ["Ga", 0.2499, 0.7528, 0.0847], ["Al", 0.5001, 0.9974, 0.0882], ["Ga", 0.755, 0.2507, 0.0914], ["Al", 0.4901, 0.5097, 0.0876], ["Ga", 0.7523, 0.7481, 0.088], ["As", 0.1241, 0.3742, 0.0468], ["As", 0.3744, 0.1214, 0.0431], ["As", 0.11, 0.8777, 0.0421], ["As", 0.3807, 0.6363, 0.032], ["As", 0.62, 0.373, 0.0511], ["As", 0.8846, 0.1378, 0.0438], ["As", 0.6328, 0.8796, 0.0409], ["As", 0.8692, 0.6113, 0.0419], ["Al", 0.036, 0.2367, 0.9956], ["Ga", 0.2309, 0.0123, 0.9983], ["Al", 0.9987, 0.7309, 0.9973], ["Ga", 0.2107, 0.5164, 0.9984], ["Al", 0.5213, 0.2399, 0.0037], ["Ga", 0.7373, 0.0356, 0.0013], ["Al", 0.5558, 0.7526, 0.9847], ["Ga", 0.7168, 0.4982, 0.0003], ["Y", 0.9402, 0.942, 0.9146], ["Y", 0.5753, 0.3027, 0.6438], ["O", 0.1, 0.839, 0.9011], ["O", 0.7401, 0.8883, 0.7544], ["O", 0.1715, 0.5976, 0.8082], ["Y", 0.503, 0.7458, 0.8732], ["Y", 0.3702, 0.21, 0.7272], ["Y", 0.9273, 0.7166, 0.6062], ["O", 0.7537, 0.7523, 0.6365], ["Y", 0.2689, 0.5122, 0.8615], ["Y", 0.98, 0.216, 0.8389], ["O", 0.0826, 0.8739, 0.8091], ["Y", 0.6391, 0.8577, 0.597], ["Y", 0.7788, 0.5438, 0.5187], ["O", 0.0265, 0.7739, 0.675], ["O", 0.7168, 0.5094, 0.5839], ["O", 0.3926, 0.3715, 0.8818], ["O", 0.1257, 0.6048, 0.4731], ["O", 0.9465, 0.2482, 0.6666], ["Y", 0.0288, 0.707, 0.8539], ["O", 0.123, 0.6644, 0.5947], ["O", 0.983, 0.9713, 0.7332], ["Y", 0.4202, 0.9239, 0.8013], ["Y", 0.9002, 0.9457, 0.5253], ["Y", 0.271, 0.964, 0.5045], ["O", 0.2918, 0.6615, 0.6623], ["O", 0.3032, 0.4886, 0.5591], ["O", 0.905, 0.7804, 0.9573], ["Y", 0.2426, 0.7423, 0.9315], ["O", 0.7049, 0.7372, 0.4997], ["Y", 0.2967, 0.2681, 0.9377], ["Y", 0.3867, 0.5068, 0.686], ["O", 0.1207, 0.3686, 0.8547], ["Y", 0.6599, 0.1961, 0.5473], ["Y", 0.6718, 0.5919, 0.6589], ["O", 0.8554, 0.9017, 0.5883], ["O", 0.2792, 0.0638, 0.8179], ["O", 0.8939, 0.5756, 0.8824], ["O", 0.6257, 0.3201, 0.8164], ["Y", 0.0182, 0.4402, 0.9103], ["O", 0.1376, 0.6036, 0.8949], ["Y", 0.6214, 0.7192, 0.7589], ["O", 0.8553, 0.8245, 0.8678], ["O", 0.7223, 0.4128, 0.6822], ["O", 0.3769, 0.3697, 0.4745], ["O", 0.3061, 0.9294, 0.5665], ["Y", 0.1161, 0.5725, 0.6616], ["Y", 0.6438, 0.3641, 0.7489], ["O", 0.7633, 0.6746, 0.7125], ["O", 0.5514, 0.5414, 0.4986], ["Y", 0.1342, 0.9399, 0.6742], ["O", 0.704, 0.5353, 0.7774], ["Y", 0.7755, 0.2385, 0.9319], ["O", 0.3694, 0.126, 0.8968], ["Y", 0.3968, 0.2294, 0.8324], ["O", 0.6444, 0.1668, 0.8864], ["Y", 0.8841, 0.8987, 0.8001], ["O", 0.2832, 0.9313, 0.9518], ["O", 0.2964, 0.8973, 0.6439], ["Y", 0.8976, 0.1519, 0.7266], ["O", 0.5087, 0.4885, 0.636], ["O", 0.3377, 0.8416, 0.8694], ["O", 0.6341, 0.6236, 0.9717], ["O", 0.9247, 0.5542, 0.6492], ["O", 0.5071, 0.8905, 0.741], ["Y", 0.144, 0.2316, 0.6469], ["O", 0.8634, 0.1221, 0.5456], ["O", 0.7906, 0.0211, 0.6771], ["O", 0.5165, 0.6465, 0.7056], ["O", 0.0506, 0.2068, 0.7724], ["Y", 0.2214, 0.991, 0.8821], ["O", 0.57, 0.8298, 0.9359], ["O", 0.9607, 0.4543, 0.4931], ["O", 0.197, 0.4269, 0.9479], ["Y", 0.5388, 0.0319, 0.9136], ["O", 0.6269, 0.1365, 0.4793], ["Y", 0.5033, 0.7467, 0.4985], ["O", 0.0787, 0.5498, 0.7301], ["Y", 0.4987, 0.5089, 0.5672], ["O", 0.3912, 0.6159, 0.9075], ["Y", 0.1174, 0.406, 0.7796], ["O", 0.487, 0.736, 0.8071], ["Y", 0.8816, 0.5532, 0.742], ["Y", 0.4083, 0.0397, 0.612], ["Y", 0.1029, 0.5364, 0.5415], ["Y", 0.6139, 0.0247, 0.7094], ["O", 0.453, 0.331, 0.9668], ["Y", 0.3233, 0.2879, 0.5438], ["Y", 0.5257, 0.4737, 0.9231], ["O", 0.5387, 0.9015, 0.6524], ["O", 0.9175, 0.4139, 0.7906], ["Y", 0.763, 0.4605, 0.8392], ["O", 0.863, 0.3238, 0.8767], ["O", 0.2894, 0.1944, 0.6039], ["O", 0.7132, 0.1822, 0.7427], ["O", 0.0655, 0.998, 0.4939], ["O", 0.3859, 0.1277, 0.5106], ["O", 0.5591, 0.9651, 0.8479], ["O", 0.4967, 0.7223, 0.5701], ["Y", 0.1227, 0.7276, 0.7597], ["O", 0.6382, 0.5875, 0.8788], ["O", 0.7363, 0.2392, 0.6117], ["Y", 0.8702, 0.0885, 0.6187], ["O", 0.4849, 0.1248, 0.7764], ["O", 0.4851, 0.3566, 0.7116], ["O", 0.2949, 0.7595, 0.5049], ["O", 0.1633, 0.2694, 0.5002], ["O", 0.8518, 0.0868, 0.8122], ["O", 0.6145, 0.1379, 0.9783], ["Y", 0.8614, 0.3879, 0.625], ["Y", 0.4017, 0.8098, 0.6921], ["O", 0.1223, 0.6496, 0.981], ["O", 0.0551, 0.0576, 0.63], ["Y", 0.8484, 0.8407, 0.6968], ["O", 0.4595, 0.924, 0.4837], ["O", 0.1548, 0.1509, 0.9754], ["O", 0.7054, 0.4131, 0.9495], ["O", 0.22, 0.4029, 0.6734], ["O", 0.9258, 0.6403, 0.5452], ["O", 0.014, 0.3654, 0.5772], ["O", 0.3017, 0.3243, 0.7825], ["O", 0.8791, 0.8872, 0.4604], ["O", 0.5889, 0.0344, 0.5778], ["O", 0.2442, 0.8722, 0.737], ["Y", 0.6647, 0.1277, 0.8177], ["Y", 0.1458, 0.0314, 0.7697], ["O", 0.044, 0.0813, 0.8816], ["Y", 0.9725, 0.2716, 0.5176], ["O", 0.8052, 0.0402, 0.9479], ["Y", 0.2978, 0.7531, 0.5904], ["O", 0.9554, 0.3043, 0.9564], ["O", 0.9361, 0.7082, 0.7803], ["O", 0.489, 0.1428, 0.6726], ["Y", 0.7742, 0.6904, 0.9159], ["O", 0.7698, 0.3218, 0.5031], ["O", 0.5149, 0.3114, 0.5723], ["O", 0.2077, 0.1183, 0.7035]]}, "definitions": "The barrier for holes is the channel's valence edge less the insulator's, and that for electrons is the insulator's conduction edge less the channel's. By our own rule, the glass's valence edge passes over one filled level for every 20 anions, which in oxides usually puts it 0.2 to 0.7 eV under the highest, and with nitrogen can put it further. Its conduction edge passes over up to as many empty levels that are spread over fewer than ten atoms.", "run_times": ["r²SCAN and HSE06 on the channel's crystal in our DFT code (8 atoms): 41 s on 16 vCPUs (AMD EPYC).", "melt, quench and vibrations of the glass with PET-MAD, 6 runs (100 atoms): 794 to 1,457 s each on 4 vCPUs (AMD EPYC, Intel Xeon).", "r²SCAN relaxation of the glass in our DFT code, 6 runs (100 atoms): 71 to 793 s each on 16 vCPUs (AMD EPYC, Intel Xeon).", "levels of the glass in our DFT code, once with HSE06 and twice with dielectric-dependent PBE0, 6 runs (100 atoms): 268 to 374 s each on 16 vCPUs (AMD EPYC, Intel Xeon).", "melt and quench of the insulator on the channel with PET-MAD, 10 runs (225 atoms): 452 to 1,203 s each on 16 vCPUs (AMD EPYC, Intel Xeon).", "r²SCAN relaxation of the stack in our DFT code, 10 runs (225 atoms): 166 to 620 s each on 16 vCPUs (AMD EPYC, Intel Xeon)."]}